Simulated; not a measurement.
{"material": "amorphous Sn₅₈Ga₂₂Al₂₀ oxide", "nominal_atomic_percent": {"Al": 7.17, "Ga": 7.89, "O": 64.16, "Sn": 20.79}, "how_its_cells_were_made": "The learned potential PET-MAD-S 1.6 cooled 6 melts of about 101 atoms (starting temperature 3200 to 3700 K) at 71 to 81 K/ps, with its pressure corrected to DFT's, to 45% of their starting temperature, and then to 300 K in a few ps. VASP, in r²SCAN+rVV10 without spin, then relaxed each glass's atoms and volume at 0 K. Springs kept the hot anions from pairing. So fast a quench leaves more disorder than a real glass has, and the composition may really crystallise or unmix.", "cell": "Number 6 of 6. One cell's values scatter about the glass's.", "atoms_in_the_cell": {"Al": 8, "Ga": 8, "O": 66, "Sn": 21}, "structure": {"method": "A learned potential's quench, last relaxed in r²SCAN+rVV10 by our DFT code.", "cubic_cell_side_angstrom": 10.737, "positions_angstrom": {"Al": [[5.7, 5.17, 9.2], [2.96, 9.95, 1.19], [0.05, 3.46, 10.01], [2.18, 4.16, 4.48], [0.67, 8.45, 1.12], [1.16, 5.96, 0.49], [4.57, 2.92, 6.28], [1.15, 10.28, 9.18]], "Ga": [[3.27, 4.48, 0.77], [2.85, 7.28, 2.97], [6.21, 9.97, 0.26], [8.57, 10.61, 8.6], [0.53, 2.99, 2.25], [7.73, 1.97, 6.29], [10.14, 5.82, 3.04], [0.16, 7.44, 8.44]], "O": [[3.18, 9.16, 6.99], [10.49, 1.17, 2.65], [1.55, 4.39, 1.57], [3.53, 3.03, 7.78], [1.08, 3.22, 8.63], [8.47, 9.37, 7.19], [6.28, 3.21, 6.24], [8.21, 0.82, 0.07], [10.41, 5.09, 10.64], [3.92, 3.82, 4.98], [8.53, 6.55, 2.13], [9.09, 3.36, 9.47], [2.88, 5.58, 3.68], [6.46, 0.51, 5.95], [0.76, 7.54, 10.27], [6.69, 8.15, 0.77], [10.5, 5.52, 8.02], [4.39, 3.93, 2.24], [3.52, 2.63, 0.22], [4.4, 5.42, 7.84], [4.83, 5.26, 0.04], [9.8, 9.3, 1.45], [0.02, 1.43, 6.37], [2.3, 0.77, 8.64], [2.22, 5.08, 10.01], [4.64, 10.07, 4.49], [5.36, 1.65, 3.53], [6.99, 10.31, 2.1], [10.73, 7.38, 6.37], [3.57, 1.4, 5.98], [7.71, 8.93, 4.13], [6.82, 4.75, 3.71], [8.48, 1.18, 4.7], [6.93, 2.88, 1.26], [1.43, 10.07, 0.21], [5.72, 3.23, 9.26], [2.09, 8.88, 2.28], [5.38, 6.12, 5.47], [0.29, 2.22, 0.49], [7.93, 1.51, 8.07], [7.18, 5.13, 8.15], [2.89, 6.65, 1.09], [3.45, 0.66, 2.02], [5.74, 7.07, 9.35], [0.77, 9.16, 7.9], [7.4, 5.14, 10.72], [4.87, 7.04, 2.66], [10.22, 0.05, 9.46], [0.51, 4.84, 4.26], [7.78, 6.94, 6.59], [1.61, 4.04, 6.29], [9.59, 4.08, 2.43], [8.97, 7.41, 9.09], [2.78, 7.75, 4.9], [7.15, 9.69, 9.4], [5.55, 0.98, 0.04], [10.38, 9.41, 4.86], [9.25, 6.37, 4.61], [4.36, 9.22, 0.39], [2.19, 6.72, 7.47], [0.5, 6.88, 2.01], [1.72, 10.66, 4.78], [5.09, 0.5, 8.24], [8.79, 3.97, 6.06], [1.85, 2.52, 3.72], [5.61, 8.47, 6.96]], "Sn": [[7.73, 4.63, 1.89], [3.3, 0.9, 4.0], [4.78, 10.29, 6.58], [4.85, 7.2, 0.57], [10.39, 5.24, 6.01], [6.62, 0.06, 4.02], [4.85, 5.23, 3.71], [5.04, 2.15, 1.62], [7.4, 2.42, 9.95], [8.95, 8.19, 5.59], [4.18, 1.79, 9.31], [1.7, 2.04, 7.15], [7.11, 5.11, 6.04], [10.03, 0.5, 0.74], [4.03, 7.18, 6.66], [7.15, 8.02, 8.26], [8.85, 5.41, 9.36], [8.02, 8.46, 2.18], [2.42, 4.85, 8.11], [10.47, 0.66, 4.57], [1.45, 8.87, 5.91]]}}, "density": {"method": "The volume that VASP's r²SCAN+rVV10 gave after the learned potential's quench.", "known_error": "It was 4% from the measured density (root mean square) in 45 oxide glasses and dense films.", "g_per_cm3": 5.8}, "thermal_conductivity": {"method": "Calculated by the harmonic theory of Allen and Feldman, in r²SCAN+rVV10 without spin, by our plane-wave PAW DFT code. That relaxed the cell's atoms again at its volume, to 0.003 eV/Å, and found its force constants by perturbation theory, at 500 eV and Γ. They were interpolated to 4×4×4 wavevectors, with the long-ranged forces of the Born charges. A mode's diffusivity sums its couplings to the others by the heat flux, and we gave that sum's delta function a Gaussian's standard deviation of 1.2 meV, which is four spacings of the lower half of the modes. The modes have Bose–Einstein statistics, and the structure is frozen at every temperature. Anharmonicity, the long free paths of sound waves, any electrons' heat and a film's interfaces are left out.", "known_error": "It usually reads low, and it failed its check on films. For about 55 bulk oxide glasses at room temperature, it gave a median 0.8 of the measured value, and 0.65 to 1.1 for eight in ten. About a quarter of those were measured as diffusivities, which we multiplied by our own heat capacities. For 19 oxide and nitride films the median was 0.8 too, but that range was 0.5 to 1.6, and it predicted the changes between one laboratory's films no better than assuming none. In–Zn and In–Ga–Zn oxides read 0.45 to 0.75, and no oxide of Hf or Zr could be checked. Other temperatures are nearly unchecked, and the cold values can be much lower still, as Si₃N₄'s was at 100 K.", "at_300_k_w_per_m_k": 0.858, "along_x_y_and_z_at_300_k_w_per_m_k": [0.844, 0.855, 0.877], "by_temperature_w_per_m_k": {"100 K": 0.426, "150 K": 0.593, "200 K": 0.713, "250 K": 0.798, "300 K": 0.858, "400 K": 0.934, "500 K": 0.976, "600 K": 1.0}}, "dielectric_response": {"method": "Perturbation theory in r²SCAN+rVV10 by our DFT code, on a shifted 2×2×2 mesh, with the ions' part from the harmonic modes at Γ. One soft mode can dominate that part in a cell.", "known_error": "These weren't themselves checked against measurements. In 356 oxide cells both constants were a median 2% above those of a method in VASP, whose static constant erred by about 25% against measured oxides. That one was 1.6 to 1.8 times too high for five of nine films with much La or Zr, and only 0.4 to 0.6 of the four highest measured constants, those of Nb₂O₅, SrTa₂O₆, LaLuO₃ and a bismuth borate.", "electronic_dielectric_constant": 3.93, "static_dielectric_constant": 14.4, "mean_born_charges_e": {"Al": 2.97, "Ga": 3.21, "O": -2.03, "Sn": 4.04}}, "run_times": ["r²SCAN+rVV10 relaxation, perturbation theory with a field and Allen–Feldman sums in our DFT code (103 atoms): 673 s on 16 vCPUs (AMD EPYC)."]}